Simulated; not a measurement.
{"formula": "La4RuSn3", "space_group": "Pmm2", "property": "plasma frequency and Fermi velocity", "method": {"name": "r²SCAN", "program": "The DFT code and BoltzTraP2 26.3.1", "known_error": "In our tests on 28 metals, its plasma frequencies missed the measured ones by 13% in the median and were mostly too high, most of all in the magnets Fe and FeSn, at 1.7 and 2.6 times the measured."}, "notes": ["BoltzTraP2 interpolated the bands from 392 irreducible k-points. The sums over the Fermi surface are at 300 K, without spin–orbit coupling. The plasma frequency is Drude's, unscreened. All electrons are taken to have one mean free path λ, which isn't calculated. Correlations that make electrons heavier are left out.", "These are the figures of the magnetic order that is given, and can change much with that order."], "caution": "The crystal's structure or ground state is in some doubt; see the notes after the results.", "structure": {"cell": {"a": 4.479, "b": 4.744, "c": 11.4}, "sites": [["La", "1a", 0, 0, 0], ["La", "1b", 0, 0.5, 0.4304], ["La", "1c", 0.5, 0, 0.6664], ["La", "1d", 0.5, 0.5, 0.1712], ["Ru", "1a", 0, 0, 0.202], ["Sn", "1b", 0, 0.5, 0.7223], ["Sn", "1c", 0.5, 0, 0.3667], ["Sn", "1d", 0.5, 0.5, 0.8914]], "relaxed_in": "r²SCAN", "starting_structure": "a calculated one from the Alexandria database"}, "values": {"plasma_frequency_eV": 2.07, "rms_fermi_velocity_1e5_m_per_s": 3.0, "resistivity_times_mean_free_path_1e-16_ohm_m2": 36.7, "lowest_plasma_frequency_eV": 1.56, "highest_plasma_frequency_eV": 2.5, "resistivity_times_mean_free_path_along_best_axis_1e-16_ohm_m2": 28.4, "resistivity_times_mean_free_path_along_worst_axis_1e-16_ohm_m2": 54.9, "spin_polarisation_of_current_percent": 3}, "ground_state": {"method": "r²SCAN", "program": "dft", "energy_above_hull_meV_per_atom": 86, "magnetic_order": "ferromagnetic"}, "notes_on_the_results": {"notes": ["The plasma frequency is 2.50 eV along a, 2.06 along b and 1.56 along c, with a root mean square of 2.07.", "The resistivity times λ is 28.4 × 10⁻¹⁶ Ω m² along a, 35.2 along b and 54.9 along c, with a harmonic mean of 36.7.", "The mean plasma frequency is 1.48 eV for the majority spin and 1.45 eV for the minority spin, which add in squares. In these sums the two spins have 0.26 and 0.29 states per eV and atom, with root-mean-square velocities of 3.13 and 2.88 × 10⁵ m/s. With one relaxation time, the current's spin polarisation is 3%, in favour of the majority spin.", "The remaining notes are on the crystal's structure and ground state.", "DFT often gives a metal weak moments that the real one lacks, so this one's may not be real."]}, "run_times": {"this_property": ["r²SCAN single point with band energies, 5 runs (8 atoms, 384 k-points, spin-polarised): from 39 s (bands at 64 k-points) to 73 s (bands at 320 k-points) on 16 vCPUs (AMD EPYC), summing to 4.8 min.", "BoltzTraP2, band interpolation and Boltzmann transport, 3 runs (8 atoms, 12 bands): from 3 s (64 irreducible k-points) to 5 s (392 irreducible k-points) on 4 vCPUs (AMD EPYC), summing to 12 s.", "Together these used 78 vCPU-minutes."]}}